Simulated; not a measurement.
{"film": "amorphous In–Al oxide (In:Al = 2:1)", "defect": "an oxygen vacancy", "series": "Oxygen vacancies in amorphous In–Al oxide (In:Al = 2:1), from site to site", "method": "Plane-wave PAW DFT in our DFT code, at the one k-point (¼, ¼, ¼) and at the film's own fixed lattice. r²SCAN found the structures, with the middle of a smooth cutoff at 330 eV in the searches and then at 540 eV. HSE06, DD-PBE0 and HISS are single points at those structures, at 510 eV. DD-PBE0 has 1/ε∞ = 0.284 of exact exchange, by the film's calculated ε∞, and HISS is a double range-separated hybrid. An even number of electrons was relaxed without spin, and then tested for a lower magnetic state in r²SCAN, but in the hybrids only at saddles with a narrow gap. \"HSE06, relaxed\" is no single point, but has each structure converged again in HSE06. At each charge DFT relaxed starting structures about the site, and for a full shell that stayed there a learned potential proposed more. The lowest form at the site was taken, which needn't be the lowest in the cell. Where hops were searched, it then settled, step by step, into any lower minimum that it reaches with its electrons kept, either over less than 0.2 eV or, if that minimum is no hop away, by a way no higher than its lowest hop. Values are for the settled form unless they say otherwise. A vacancy lies at that O site of the perfect film which is left over when all O are matched to those by the least movement, so it can move while trapped electrons stay on some of the same metals. An ionised one often settles at another site, and its main level then includes that move. Annealing, which wasn't done, would let an ionised one find lower sites and the glass close up further about it, and so raise its levels. Where no other start held two electrons, some moved metals or an O by 1 to 3 Å to make room for them, and how fast such a form arises is unknown. A formation energy has the Fermi level at the conduction edge, counts O from ½O₂ and H from ½H₂ at rest, and has Kumagai and Oba's correction for a charge's images. A level (q/q′) is the Fermi level at which those charges tie. Levels are counted from the same method's conduction edge in the perfect cell, with its atoms at rest, so a negative one is in the gap and a positive one in the band. That edge is at Γ, from a 2×2×2 mesh. Electrons that spread over more than a quarter of the atoms are the band's, and give no value. Atoms' shares and charges, lengths and harmonic wavenumbers are r²SCAN's. A free energy adds the ideal gas and three modes for each atom that comes or goes, and no other change in the film's vibrations or edges. To see whether the glass itself had relaxed, each full shell's form was undone, with any missing O put back in the best of up to 25 holes. A form one hop away wasn't, and may include such a gain. It's the end of one of the lowest few hops, and others may end lower. A metal counts as bonded to O and to H within 2.65 and 2.45 Å for In and 2.35 and 2.2 Å for Al. A bond to O is broken or made if it passes that by 0.15 Å on both sides. Coordinates are in Å from the O, the vacant site, the H or the middle of two H.", "film's_making": "The film is modelled by 6 cubic and periodic cells of 150 atoms, with no surface and no hydrogen of their own. They're fully oxidised (In at +3, Al at +3), so no cation dopes them, and they have no carriers. A learned potential cooled each from a melt, at 30 K/ps from 1,900 to 700 K, at no pressure. Its cations began mixed at random, and cells so small can't show whether they would separate. r²SCAN relaxed the cells to zero pressure, though a cube keeps a shear stress, mostly of 1 to 2 GPa, and aged them: it put a vacancy (neutral, and +2) or a proton at each O, or a hydride beside each metal atom, relaxed, undid that and relaxed again, and kept forms that were over 0.04 eV lower with no O–O or metal–metal bond. A wider search can still find lower ones. A sputtered or ALD film isn't made so, and its structure may differ.", "known_errors": "A random sample of defects was repeated, across some tens of amorphous oxides of In or Sn with various other cations. At the same structures, 34 r²SCAN levels differed in VASP by 0.03 eV, and 70 formation energies by 0.05 (root mean squares; 2 and 4% of the gap). From each method's conduction edge, 136 levels lay on average 0.53 eV higher in r²SCAN than in the RPA with G₀W₀'s edge, and 0.38 higher in HSE06 (20 and 14% of G₀W₀'s gap). DD-PBE0's and HISS's differed from the RPA's by 2 and 4% of it (root mean squares), though their gaps are 19 and 23% wider. None of those was a one-electron level, or that of a hydroxyl's own search. The following tests are of the same methods in amorphous In–Ga–Zn oxides, and not in this film. At 34 sites r²SCAN's search was repeated with twice the effort and another seed. Of their 60 forms, 49 kept their energy within 0.05 eV. Seven came out lower, by up to 0.4 eV (about 30% of r²SCAN's gap), and four higher, by up to 0.75. Forms in five compositions were relaxed again in cells eight times as large, in r²SCAN at the lower cutoff and with no new search. Some bare vacancies then gave their electrons to the band, and fell by 0.4 to 1.5 eV (30% of r²SCAN's gap or more), so the small cell can hold forms that a film wouldn't. They were all three neutral ones whose filled level lay within 0.3 eV of the conduction edge, three of 13 from there to 0.7, and seven of nine at +1 within 0.6, but none of 13 deeper forms. With electrons kept at the defect, 39 levels moved by 0.05 eV (root mean square; 4% of that gap), and 81 formation energies by 0.06, but 20 others, in which more than five atoms move over 0.5 Å, by 0.18 (15%). Where the ionised vacancy barely stays at its site, how far it settles depends on the search. ", "lab_check": "Nothing that this method gives for defects in this film has been checked against measurements. Against six measured amorphous oxides with Sn or Mg, HSE06's gaps were on average 31% too narrow, and HISS's and DD-PBE0's 12 and 15% off (root mean squares). What follows is of the same method in oxides of In, Ga and Zn alone. We found no measured thermodynamic level or formation energy of this defect in an amorphous film, so those and their trends with composition are unchecked. In crystalline ZnO, each method makes the vacancy deep, with no stable +1 charge, as is observed. Its filled level's depth there was 32% (1.0 eV) less than its absorption peak's energy in HSE06, which misses our bar of 0.8 eV, and 9 to 11% less in DD-PBE0 and HISS. With no bar set, 53 neutral vacancies' filled levels in amorphous InGaZnO₄ were compared with the mean optical depths of states in two sorts of transistor, which were put down to vacancies only by comparison with DFT. On average HSE06's were 17 and 31% too shallow, DD-PBE0's 36 and 13% too deep, and HISS's within 15%. HSE06's gap of amorphous InGaZnO₄ is 21% under measured ones, and DD-PBE0's and HISS's are 8 to 9% over.", "cell": {"atoms": "In40 Al20 O90", "side_Å": 12.32, "film's_density_g/cm³": 5.73}, "site": "cell 4, site 121 (In3Al), an O that was chosen at random, apart from its cell's others", "that_O_in_the_perfect_film": {"its_metals_(and_how_many_O_each_has)": "Al at 1.76 Å (4 O), In at 2.14 Å (5 O), In at 2.20 Å (6 O), In at 2.37 Å (6 O)", "Bader_charge_e": -1.46, "electron's_potential_energy_over_the_mean_at_O_eV": -0.6, "atoms_within_3.5_Å_xyz": "O 0.00 0.00 0.00; Al -1.61 -0.38 -0.59; In 0.31 -0.05 2.12; In 2.04 -0.18 -0.80; In -0.33 2.30 -0.48; O 2.13 0.63 1.33; O -2.34 1.21 -0.54; O -1.34 -0.94 -2.23; O 1.16 1.77 -1.91; O -2.28 -1.76 0.30; O -2.27 0.30 1.97; O -1.09 2.61 1.44; O 0.25 -2.12 2.36; O 2.44 -2.08 0.25; In 0.75 -3.20 0.71"}, "cell's_gap_eV": {"r²SCAN": 1.62, "HSE06": 2.64, "DD-PBE0": 3.66, "HISS": 3.57, "HSE06, relaxed": 2.72}, "calculated_static_permittivity_in_the_correction": 13.7, "charges": [{"charge": "+2", "starting_structures": "27, of which 14 went to another place or bonding", "has_settled_at_another_O_site": {"its_metals_(and_how_many_O_each_has)": "Al at 1.79 Å (5 O), In at 2.07 Å (4 O), In at 2.21 Å (6 O)", "Bader_charge_e": -1.46, "electron's_potential_energy_over_the_mean_at_O_eV": 0.28}, "from_the_chosen_site_Å": 3.22, "film's_change": {"furthest_move": "O by 2.44 Å", "move_over_0.5_Å": "4 O, 2 In and 1 Al", "bonds_broken": "5 In–O and 1 Al–O", "bonds_made": "6 In–O and 3 Al–O"}, "atoms_within_3.5_Å_xyz": "O -0.07 1.55 0.78; In -0.52 2.15 -1.19; Al 2.32 -1.33 0.56; O -2.15 -1.20 -1.33; O 1.14 -1.64 1.98; O -0.19 0.80 -2.77; O 2.67 0.49 1.00; O -2.00 -0.39 2.09; O 2.66 -0.70 -1.14; In -1.75 1.69 1.98; In 1.55 1.97 1.95; In -2.66 -1.66 0.61; O -2.43 2.29 -0.05", "formation_energy_eV": {"r²SCAN": 2.35, "HSE06": 2.36, "DD-PBE0": 3.26, "HISS": 3.38, "HSE06, relaxed": 2.49}, "of_which_the_images'_correction_in_r²SCAN_eV": 0.36, "formation_energy_at_the_chosen_site,_before_it_settles_eV": {"r²SCAN": 4.39, "HSE06": 4.54, "DD-PBE0": 5.5, "HISS": 5.8, "HSE06, relaxed": 4.64}}, {"charge": "+1", "starting_structures": "5, of which 3 gave electrons to the conduction band", "trapped_electrons": {"of_the_highest_filled_level": "Al with 3 O has 18% (and gains 0.28 e), In with 4 O has 14% (and gains 0.31 e)", "closest_of_those_metals": "Al–In at 3.19 Å, against 3.33 in the perfect film"}, "film's_change": {"furthest_move": "O by 0.32 Å"}, "trapped_electrons'_Kohn–Sham_level_eV": {"r²SCAN": -0.72, "HSE06": -1.19, "DD-PBE0": -2.09, "HISS": -1.71}, "formation_energy_eV": {"r²SCAN": 5.26, "HSE06": 5.23, "DD-PBE0": 5.75, "HISS": 6.11}, "of_which_the_images'_correction_in_r²SCAN_eV": 0.1}, {"charge": "0", "starting_structures": "35, of which 6 gave electrons to the conduction band", "trapped_electrons": {"of_the_highest_filled_level": "In with 4 O has 17% (and gains 0.54 e), In with 5 O has 11% (and gains 0.32 e)", "closest_of_those_metals": "In–In at 3.11 Å, against 3.56 in the perfect film"}, "film's_change": {"furthest_move": "Al by 0.91 Å", "move_over_0.5_Å": "1 Al", "bonds_broken": "2 In–O", "bonds_made": "1 Al–O"}, "atoms_within_3.5_Å_xyz": "In 0.07 0.03 1.79; In -0.33 2.14 -0.46; In 2.13 -0.23 -0.86; O 2.09 0.60 1.20; Al -2.47 -0.43 -0.95; O -1.33 -0.89 -2.21; O -2.43 1.23 -0.53; O 1.22 1.64 -1.92; O -2.30 -1.74 0.29; O -2.34 0.33 1.96; O 0.21 -2.05 2.29; O -1.17 2.71 1.42; O 2.51 -2.13 0.18; In 0.80 -3.19 0.72", "trapped_electrons'_Kohn–Sham_level_eV": {"r²SCAN": -0.19, "HSE06": -0.55, "DD-PBE0": -1.36, "HISS": -0.84, "HSE06, relaxed": -0.83}, "formation_energy_eV": {"r²SCAN": 4.83, "HSE06": 4.57, "DD-PBE0": 4.69, "HISS": 5.18, "HSE06, relaxed": 4.58}, "a_lower_form_one_hop_away": {"hop": "the vacancy moves", "barrier_in_r²SCAN_eV": 0.77, "formation_energy_eV": {"r²SCAN": 3.68, "HSE06": 3.33, "DD-PBE0": 3.38, "HISS": 3.67, "HSE06, relaxed": 3.35}}}], "level_(+2/0)_from_the_conduction_edge_eV": {"r²SCAN": 1.24, "HSE06": 1.11, "DD-PBE0": 0.72, "HISS": 0.9, "HSE06, relaxed": 1.05}, "that_level_with_the_lower_forms_one_hop_away_eV": {"r²SCAN": 0.66, "HSE06": 0.48, "DD-PBE0": 0.06, "HISS": 0.15, "HSE06, relaxed": 0.43}, "stable_charge_at_the_conduction_edge,_before_any_hop": {"r²SCAN": "+2", "HSE06": "+2", "DD-PBE0": "+2", "HISS": "+2", "HSE06, relaxed": "+2"}, "those_methods_agree_on_it": true, "levels_with_every_charge_at_the_chosen_site_eV": {"(+2/0)": {"r²SCAN": 0.22, "HSE06": 0.02, "DD-PBE0": -0.4, "HISS": -0.31, "HSE06, relaxed": -0.03}, "(+2/+1)": {"r²SCAN": 0.87, "HSE06": 0.69, "DD-PBE0": 0.25, "HISS": 0.31}, "(+1/0)": {"r²SCAN": -0.43, "HSE06": -0.65, "DD-PBE0": -1.05, "HISS": -0.94}}, "correlation_energy_U_there,_the_second_electron's_level_less_the_first's_eV": {"r²SCAN": -1.29, "HSE06": -1.34, "DD-PBE0": -1.3, "HISS": -1.25}, "notes": ["At charge +1, in relaxed HSE06, the electrons lie in the conduction band, so there is no value.", "At charge +1, the program warns of gap_may_close in relaxed HSE06.", "At charge +1, relaxing in HSE06 led to another structure, with a move of 1.8 Å, so that has no value.", "At charge 0, in r²SCAN, the highest filled level lies over the conduction edge or within 0.3 eV of it, so in a larger cell the band may take its electrons."], "note_on_the_runs": "A run of rough relaxations has up to four, with the time of all and the steps of the longest.", "run_times": ["rough r²SCAN relaxations of a search, in our DFT code, 37 runs (149 to 150 atoms): 92 to 1,602 s each on 4 vCPUs (AMD EPYC, AMD EPYC 9755, Intel Xeon).", "relaxations with a learned potential, and not DFT, 2 runs (149 atoms): 3 to 10 s each on one shared H100.", "r²SCAN relaxation and single point, in our DFT code, 5 runs (149 to 150 atoms): 103 to 279 s each on 8 vCPUs (AMD EPYC, Intel Xeon).", "single points in HSE06, DD-PBE0, HISS, with the search for lower states, in our DFT code, 4 runs (149 atoms): 601 to 3,107 s each on 16 vCPUs (AMD EPYC, AMD EPYC 9755).", "HSE06 relaxation and single point, in our DFT code, 4 runs (149 atoms): 377 to 2,793 s each on 16 vCPUs (AMD EPYC, AMD EPYC 9755, Intel Xeon 6975P-C).", "the molecule O₂ in each method, in our DFT code (2 atoms): 44 s on one H200.", "r²SCAN force constants by finite differences, in our DFT code (150 atoms): 221 s on 8 vCPUs (AMD EPYC 9755).", "single points in HSE06, DD-PBE0, HISS, with the search for lower states, in our DFT code (150 atoms): 36 s on one H100.", "HSE06 relaxation and single point, in our DFT code (150 atoms): 21 s on one H100.", "single points in r²SCAN, HSE06, DD-PBE0, HISS, with the search for lower states, in our DFT code (150 atoms): 88 s on one H100.", "single points in HSE06, with the search for lower states, in our DFT code (150 atoms): 31 s on one H100."]}